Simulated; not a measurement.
{"material": "amorphous SiO₂/largely crystalline HfO₂ with an oxide layer of 50% Al and 50% Hg", "family": "dipole layers between amorphous silica and largely crystalline hafnia", "design": {"dopant": "Hg", "codopant": "Al", "share": 50}, "added_cations_1e14_per_cm2": {"Al": 3.63, "Hg": 3.63}, "method": "Learned potentials made this structure. NEP89 quenched the two films, and PET-MAD relaxed them, and then, with every mass set to 25 u, melted the middle of the stack at 5000 K, held it at 3200 K for 4.5 ps, cooled it to 1400 K in 9 ps and then to 100 K, and relaxed it. r²SCAN at 500 eV (PAW, Γ point, dipole correction) then relaxed it for up to 12 steps, towards 0.12 eV/Å. Atoms tagged 0 stayed where the potentials put them, and those tagged 2 moved as one body. The undoped stacks' and crystalline oxides' values were calculated beforehand in the DFT code, with the same PAW files. A threshold shift is the vacuum step of a blank, which is the same stack with a layer of HfO₂, less this stack's.", "check_against_measurements": "This method missed its check: for six elements, differences between mean shifts were 0.32 V off, where 0.25 was allowed and predicting no change gives 0.44. That supports a large change's direction, and not its size. The other quantities are unchecked. Measured with Al alone, in other stacks: +40 mV for each 10¹⁴/cm² (Suarez-Segovia et al., IEEE Electron Device Letters), and +0.12 V for 0.56 nm of its oxide (Zheng et al., IEEE Transactions on Electron Devices, 2022). No measured shift was compared for Hg.", "limits": "There is no silicon channel, gate metal or fixed charge, and the layer was put at the interface by hand. The potentials have no explicit long-range electrostatics. PET-MAD's energies favour large dipoles more than r²SCAN's do, so it probably exaggerates differences between layers. The slab's free faces can set its gap. The melt's height is fixed by an assumed volume for each oxide, which the added thickness mostly repeats.", "note": "This is one small glass. Its step scatters from glass to glass by 0.6 to 1.2 V, depending on the layer, so only the mean of many is a prediction. A state's shares are as the DFT code divides it among the atoms, and another division would give other shares.", "zero_of_the_shifts": "The blank only adds HfO₂ to HfO₂, which should shift nothing, yet its vacuum step lies 0.26 ± 0.05 V from that of the stack with no layer, for an unknown cause. So the zero of these shifts is unsure by about that much, and those from the blank were mostly more negative than the measured ones.", "threshold_shift_of_all_cells_V": {"mean": -0.323, "standard_error": 0.075, "cells": 103, "mean_from_the_stack_with_no_layer": -0.052}, "r2SCAN": {"vacuum_step_hafnia_less_silica_eV": -1.243, "slab_gap_eV": 3.351, "highest_filled_state_shares": {"O": 0.96, "Si": 0.0, "Hf": 0.04, "Hg": 0.0, "Al": 0.0}, "lowest_empty_state_shares": {"O": 0.52, "Si": 0.04, "Hf": 0.04, "Hg": 0.39, "Al": 0.01}, "threshold_shift_V": -0.282, "largest_force_left_eV_per_angstrom": 0.093, "dopants": {"Al": {"effective_coordination_number": 3.94, "oxygen_bond_angstrom": 1.77, "share_of_its_oxygens_on_Si": 0.5, "share_of_its_oxygens_on_Hf": 0.56}, "Hg": {"effective_coordination_number": 2.17, "oxygen_bond_angstrom": 2.038, "share_of_its_oxygens_on_Si": 0.67, "share_of_its_oxygens_on_Hf": 0.44}}, "Si_O_Si_bridges": 41, "oxygens_on_one_Si": 14, "O_O_bonds": 0}, "structure_from_the_learned_potentials": {"cell_angstrom": [10.5, 10.5, 29.0], "elements": "O Si Si O O O Si O O O O Si O Si Si O Si Si O O O Si Si O O O O O O O O O Si O O O Si Si O O O Si O O O O Si O Si O Si O O O O Si O O Si Si O O Si Si O O Si O Si O O O Hf O O Hf O O Hf O O O Hf Hf Hf O O Hf O O Hf O O Hf O O O Hf O O O O O O Hf Hf O O O O O O O O O O O Hf Hf O O O O O O Hf Hf O O Hf O O Hf Hf Hf O O O O Hf O Hf Hf Hf Hg O O Al O O Al O O Hg Hg O O Al Al O Hg O", "tags": "110111100111101011111011101101111001010000000011000001100111110010010000122122112221122122111222111111122111211212221221112122122211222221111221111111111111111111", "positions_angstrom": [[1.45, 2.49, 9.777], [1.953, 8.326, 9.54], [0.545, 3.571, 8.991], [0.381, 2.197, 12.237], [0.003, 4.509, 10.265], [6.629, 10.402, 14.736], [3.095, 4.634, 13.158], [4.433, 6.752, 5.405], [5.133, 9.379, 5.9], [8.296, 8.796, 10.466], [4.84, 5.453, 9.649], [9.451, 5.506, 11.035], [8.922, 1.027, 13.579], [8.955, 9.348, 7.041], [8.117, 7.781, 11.736], [5.259, 4.156, 5.46], [8.548, 5.134, 13.912], [8.146, 0.389, 14.877], [1.9, 5.732, 13.674], [5.71, 2.184, 10.151], [8.141, 2.268, 11.489], [8.358, 6.497, 8.295], [3.578, 10.194, 11.171], [4.287, 5.661, 12.79], [2.515, 3.702, 11.946], [4.256, 7.725, 7.842], [8.871, 6.318, 9.765], [8.871, 4.677, 12.335], [6.817, 6.023, 8.218], [9.206, 9.618, 15.226], [9.553, 6.921, 11.896], [6.834, 6.8, 11.496], [5.894, 0.682, 9.561], [9.848, 2.943, 8.017], [9.446, 10.3, 8.255], [3.626, 9.207, 12.465], [4.066, 5.213, 5.839], [1.774, 2.359, 11.375], [5.896, 3.523, 7.871], [5.955, 1.586, 5.945], [10.474, 4.151, 5.728], [6.244, 3.152, 6.325], [1.408, 8.662, 8.078], [2.59, 8.597, 5.837], [10.284, 9.016, 6.116], [8.441, 7.936, 7.615], [6.799, 3.022, 11.038], [9.737, 0.368, 10.942], [6.064, 0.06, 6.559], [7.864, 3.404, 6.138], [1.165, 8.214, 6.545], [2.559, 4.74, 5.391], [1.379, 4.453, 7.894], [7.47, 0.514, 9.563], [2.792, 1.093, 11.544], [1.242, 4.994, 6.342], [0.971, 6.608, 6.374], [2.617, 6.804, 9.532], [9.406, 1.474, 12.097], [8.814, 10.184, 9.799], [5.138, 10.357, 10.729], [7.244, 4.194, 9.979], [9.262, 3.897, 6.803], [3.867, 6.323, 8.632], [2.975, 9.528, 9.847], [5.434, 0.229, 8.059], [4.122, 8.143, 6.244], [0.895, 8.332, 10.742], [6.134, 4.733, 8.932], [9.126, 5.378, 7.445], [7.634, 10.082, 6.402], [3.843, 5.244, 7.438], [7.402, 2.148, 17.987], [5.598, 7.586, 21.792], [5.597, 10.31, 21.599], [1.506, 5.958, 15.748], [9.097, 7.586, 21.791], [7.349, 5.1, 23.554], [0.42, 7.53, 18.387], [7.465, 3.636, 19.45], [9.1, 10.309, 21.599], [0.347, 2.659, 23.604], [9.097, 3.807, 23.181], [9.153, 4.878, 19.418], [0.659, 2.192, 18.141], [3.846, 5.1, 23.554], [9.096, 2.335, 21.791], [3.888, 7.114, 18.02], [3.847, 7.908, 23.606], [7.347, 2.658, 23.609], [9.163, 9.904, 19.557], [1.748, 0.452, 17.692], [9.202, 3.244, 17.694], [9.099, 9.056, 23.182], [0.348, 7.908, 23.605], [0.348, 10.351, 23.556], [5.366, 8.313, 18.011], [2.131, 4.741, 19.535], [7.384, 7.565, 16.088], [2.067, 10.452, 14.867], [7.292, 6.08, 19.912], [8.003, 1.411, 16.161], [0.367, 0.978, 19.803], [0.346, 5.101, 23.554], [2.098, 3.806, 23.18], [7.103, 7.306, 18.049], [3.79, 6.218, 19.853], [3.588, 0.906, 19.831], [7.347, 10.349, 23.556], [0.374, 3.69, 19.563], [3.536, 6.505, 16.05], [9.099, 5.06, 21.596], [7.815, 8.616, 19.299], [2.098, 10.309, 21.599], [5.598, 5.06, 21.598], [5.598, 2.335, 21.793], [10.024, 9.391, 17.785], [5.598, 3.807, 23.181], [7.347, 6.471, 22.08], [5.456, 2.625, 18.124], [0.6, 4.268, 16.05], [3.361, 3.728, 14.48], [2.098, 2.334, 21.791], [7.839, 0.951, 19.42], [3.848, 2.659, 23.607], [3.847, 1.22, 22.082], [5.717, 4.635, 19.552], [7.348, 7.908, 23.608], [2.097, 5.06, 21.598], [2.098, 9.056, 23.182], [0.405, 6.158, 19.98], [1.852, 5.937, 17.87], [0.347, 6.47, 22.08], [5.598, 9.056, 23.182], [0.346, 1.22, 22.081], [2.097, 7.586, 21.789], [3.847, 10.35, 23.557], [2.446, 3.059, 18.122], [0.818, 7.804, 16.214], [2.013, 10.095, 19.514], [0.394, 8.814, 20.02], [7.347, 1.22, 22.082], [3.847, 6.471, 22.08], [0.622, 10.037, 16.131], [5.227, 9.692, 13.573], [8.646, 3.797, 14.767], [7.954, 8.461, 13.189], [5.984, 5.515, 12.333], [2.422, 8.434, 18.476], [5.617, 5.704, 17.872], [8.505, 7.935, 14.791], [6.026, 3.778, 12.19], [0.087, 1.605, 16.201], [5.418, 6.132, 15.258], [1.527, 7.231, 12.297], [9.406, 6.38, 14.544], [6.946, 5.632, 13.89], [3.899, 2.324, 18.872], [9.714, 3.165, 15.934], [3.924, 3.704, 19.976], [2.711, 1.823, 14.668], [9.199, 6.352, 18.047]]}, "structure_after_r2SCAN": {"cell_angstrom": [10.5, 10.5, 29.0], "elements": "O Si Si O O O Si O O O O Si O Si Si O Si Si O O O Si Si O O O O O O O O O Si O O O Si Si O O O Si O O O O Si O Si O Si O O O O Si O O Si Si O O Si Si O O Si O Si O O O Hf O O Hf O O Hf O O O Hf Hf Hf O O Hf O O Hf O O Hf O O O Hf O O O O O O Hf Hf O O O O O O O O O O O Hf Hf O O O O O O Hf Hf O O Hf O O Hf Hf Hf O O O O Hf O Hf Hf Hf Hg O O Al O O Al O O Hg Hg O O Al Al O Hg O", "tags": "110111100111101011111011101101111001010000000011000001100111110010010000122122112221122122111222111111122111211212221221112122122211222221111221111111111111111111", "positions_angstrom": [[1.47, 2.488, 9.756], [1.978, 8.334, 9.534], [0.545, 3.571, 8.991], [0.444, 2.19, 12.215], [0.044, 4.519, 10.257], [6.737, 10.362, 14.703], [3.188, 4.621, 13.108], [4.433, 6.752, 5.405], [5.133, 9.379, 5.9], [8.33, 8.788, 10.468], [4.841, 5.451, 9.645], [9.492, 5.507, 11.02], [8.994, 1.009, 13.544], [8.955, 9.348, 7.041], [8.173, 7.76, 11.727], [5.259, 4.156, 5.46], [8.673, 5.106, 13.904], [8.259, 0.344, 14.85], [2.007, 5.727, 13.621], [5.745, 2.171, 10.155], [8.212, 2.268, 11.45], [8.358, 6.497, 8.295], [3.622, 10.181, 11.161], [4.382, 5.633, 12.738], [2.584, 3.69, 11.908], [4.256, 7.725, 7.842], [8.883, 6.309, 9.759], [8.958, 4.662, 12.322], [6.817, 6.023, 8.218], [9.337, 9.583, 15.169], [9.622, 6.918, 11.867], [6.901, 6.767, 11.501], [5.915, 0.673, 9.556], [9.848, 2.943, 8.017], [9.446, 10.3, 8.255], [3.682, 9.208, 12.461], [4.066, 5.213, 5.839], [1.828, 2.351, 11.344], [5.896, 3.523, 7.871], [5.955, 1.586, 5.945], [10.474, 4.151, 5.728], [6.244, 3.152, 6.325], [1.408, 8.662, 8.078], [2.59, 8.597, 5.837], [10.284, 9.016, 6.116], [8.441, 7.936, 7.615], [6.85, 3.003, 11.028], [9.78, 0.36, 10.919], [6.064, 0.06, 6.559], [7.864, 3.404, 6.138], [1.165, 8.214, 6.545], [2.559, 4.74, 5.391], [1.379, 4.453, 7.894], [7.486, 0.492, 9.564], [2.842, 1.085, 11.513], [1.242, 4.994, 6.342], [0.971, 6.608, 6.374], [2.611, 6.8, 9.523], [9.47, 1.472, 12.069], [8.836, 10.175, 9.797], [5.184, 10.336, 10.727], [7.248, 4.196, 9.978], [9.262, 3.897, 6.803], [3.867, 6.323, 8.632], [3.022, 9.516, 9.833], [5.434, 0.229, 8.059], [4.122, 8.143, 6.244], [0.947, 8.369, 10.76], [6.134, 4.733, 8.932], [9.126, 5.378, 7.445], [7.634, 10.082, 6.402], [3.843, 5.244, 7.438], [7.606, 2.112, 17.964], [5.834, 7.505, 21.743], [5.833, 10.229, 21.55], [1.734, 5.91, 15.716], [9.334, 7.505, 21.742], [7.586, 5.019, 23.505], [0.628, 7.464, 18.34], [7.684, 3.581, 19.424], [9.336, 10.228, 21.55], [0.583, 2.578, 23.555], [9.334, 3.726, 23.132], [9.368, 4.816, 19.377], [0.851, 2.122, 18.102], [4.083, 5.02, 23.505], [9.332, 2.254, 21.742], [4.105, 7.063, 17.984], [4.083, 7.828, 23.557], [7.584, 2.577, 23.56], [9.368, 9.84, 19.513], [1.894, 0.353, 17.641], [9.407, 3.205, 17.654], [9.335, 8.975, 23.133], [0.584, 7.827, 23.556], [0.585, 10.27, 23.507], [5.57, 8.277, 18.017], [2.346, 4.663, 19.491], [7.547, 7.529, 16.079], [2.189, 10.446, 14.8], [7.508, 6.013, 19.862], [8.143, 1.34, 16.146], [0.593, 0.91, 19.77], [0.583, 5.02, 23.505], [2.335, 3.725, 23.131], [7.304, 7.272, 18.055], [4.019, 6.136, 19.802], [3.805, 0.834, 19.764], [7.584, 10.268, 23.507], [0.585, 3.621, 19.514], [3.739, 6.507, 15.997], [9.336, 4.979, 21.547], [8.012, 8.549, 19.342], [2.335, 10.228, 21.55], [5.835, 4.979, 21.549], [5.835, 2.254, 21.744], [10.174, 9.298, 17.724], [5.835, 3.726, 23.132], [7.584, 6.39, 22.031], [5.667, 2.611, 18.102], [0.796, 4.228, 15.972], [3.426, 3.739, 14.452], [2.335, 2.254, 21.742], [8.067, 0.898, 19.367], [4.084, 2.578, 23.558], [4.084, 1.139, 22.033], [5.919, 4.566, 19.504], [7.585, 7.827, 23.559], [2.333, 4.979, 21.548], [2.334, 8.975, 23.132], [0.64, 6.086, 19.927], [2.072, 5.857, 17.816], [0.583, 6.389, 22.03], [5.835, 8.976, 23.133], [0.583, 1.139, 22.032], [2.334, 7.506, 21.74], [4.084, 10.269, 23.508], [2.648, 2.971, 18.08], [1.024, 7.752, 16.156], [2.231, 10.023, 19.468], [0.606, 8.749, 19.952], [7.583, 1.14, 22.033], [4.084, 6.39, 22.031], [0.772, 9.973, 16.084], [5.315, 9.689, 13.534], [8.805, 3.774, 14.766], [8.018, 8.43, 13.182], [6.083, 5.47, 12.341], [2.639, 8.36, 18.439], [5.834, 5.66, 17.83], [8.627, 7.91, 14.763], [6.109, 3.73, 12.216], [0.241, 1.556, 16.166], [5.622, 6.158, 15.259], [1.586, 7.237, 12.287], [9.523, 6.365, 14.5], [7.07, 5.573, 13.878], [4.11, 2.261, 18.825], [9.913, 3.141, 15.896], [4.13, 3.625, 19.94], [2.788, 1.828, 14.632], [9.411, 6.295, 18.012]]}, "run_times": ["melt and quench of 2 cells with the learned potential PET-MAD, 64 runs (162 atoms): 2,296 to 6,358 s each on 4 vCPUs (AMD EPYC, Intel Xeon).", "r²SCAN relaxation, 126 runs (162 atoms): 115 to 1,462 s each on 16 vCPUs (AMD EPYC, Intel Xeon).", "HSE06 single point, 4 runs (162 atoms): 617 to 666 s each on 16 vCPUs (AMD EPYC)."]}